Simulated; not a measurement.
{"property": "core-level binding energies and their shifts (XPS)", "surface": "bare GaAs(110)", "species": "The face's own top atoms, with nothing added.", "structure_from": "r²SCAN+rVV10 in our DFT code relaxed it.", "series": ["Core levels of the bare (110) faces of zinc-blende semiconductors, changing the compound"], "slab": "The slab was cut from the bulk crystal, with 5 atomic layers and a bare, relaxed back. The lowest 2 are held. Here its cell has 30 Ga and 30 As in all, on 1.35 nm².", "definition": "A binding energy is the energy that takes one electron out of that atom's core shell, with the other electrons relaxed and the nuclei held, as in the main line of an X-ray photoelectron spectrum (XPS). It counts from the clean face's vacuum level, with the substrate's own lines held where they are on the clean face, as spectra are aligned in practice. A measured spectrum counts from the sample's Fermi level, and so lies several eV lower, so it's the distances between the lines here, the substrate's included, that compare with one. A shift is this line less the other, so that a positive one is a higher binding energy. Its initial-state part is the change in the depth of the shell's Kohn–Sham level without a hole, and its final-state part is the rest, which is negative where the hole is better screened. Satellites, multiplets and vibrations are left out.", "method": "Plane-wave PAW DFT in VASP 6.6.1, in r²SCAN, HSE06 and PBEsol, all on that one structure, with a cutoff of 450 eV, real-space projectors, Gaussian smearing of 0.05 eV, a shifted 2×2 mesh, and the Coulomb kernel cut off across the vacuum. The PAW files are Ga_d and As_GW. Each energy is the difference of two self-consistent total energies, with and without the hole (ΔSCF). The hole is spherical and has no spin, and the rest of the core is frozen. The runs have no spin. The electron leaves the slab. Our own classical correction turns the thin slab, with a hole in every cell, into a thick solid with one hole. It treats the hole as a charge in a layered dielectric (after Komsa and Pasquarello, Phys. Rev. Lett. 110, 095505, 2013), whose permittivity is the slab's own answer to a field in r²SCAN. With a hole the bands' fillings are held, with few or no empty bands, so VASP's warnings of too few bands and of their order are expected. The energy is minimised until a step gains under 3 meV, or for at most 16 steps (twice, if those still gain over 30), in PBEsol from the ground state's orbitals, and then in each other functional from the last one's. That aims at the state which grows out of the ground state, though where the hole pulls an empty level down, electrons can drift into it. HSE06 took one point of that mesh, plus r²SCAN's change from there to the whole mesh. Charges are Bader's, from critic2, and count the hole's own. They're only a rough guide to a shift, since a hole makes its atom's basin swell, and the border between two atoms of one element moves easily. A bond here is a distance within about 0.4 Å of the sum of two covalent radii.", "scale": "The calculation gives only differences, so each functional is made to match one measured line of each element, which no shift depends on: As 3d5/2 at 41.7 eV from the Fermi level in arsenic (as given by the X-Ray Data Booklet), with HSE06 made to match r²SCAN on AsH3 gas instead; Ga 2p3/2 at 1116.4 eV from the Fermi level in gallium (as given by the X-Ray Data Booklet), with HSE06 made to match r²SCAN on GaMe3 gas instead. ", "known_errors": "Our lab check was on bare and ended faces of Si, Ge, diamond and SiC, small organic molecules on Si and Ge, and bare III–V faces. r²SCAN missed 31 measured shifts between two lines of one element in one sample by 0.12 eV on average, or 25% of their mean size (HSE06 by 0.12 eV and PBEsol by 0.14 eV), and by 0.6 at most, and had the right sign in 24 of the 25 of 0.2 eV or more. It missed 6 distances between lines of unlike elements by 0.17 eV on average, or 0.06% (HSE06 by 0.16 eV and PBEsol by 0.24 eV), and by 0.3 at most. In a change of those from one species or surface to another it missed by 0.23 eV, or 25% of the changes' mean size. That met our own marks. The scale of As and Ga is set in a metallic crystal, and carries over to other materials less well. On such scales r²SCAN's binding energies of gases were off from measurements by -0.1 to +0.1 eV for Sn, -1.2 to -0.3 eV for Ti, -1.1 to -0.3 eV for Cr, +0.3 to +0.4 eV for Fe and +0.2 to +0.9 eV for Co (at most 0.3%), and no other element was tested. A distance between such a line and another element's has that error too, and shifts between like compounds should be surer. On the molecules by which we chose the PAW files, r²SCAN's shifts differed on average from those of all-electron PySCF, whose whole core relaxes, by 0.07 eV for As (3%; 3 molecules; 0.03 eV in the final-state part alone) and 0.04 eV for Ga (2%; 4 molecules; 0.29 eV in the final-state part alone). In tests on a few insulators and semiconductors, a line moved by 0.03 eV on average and 0.16 at most with the holes twice as far apart, at the same coverage (21 holes, in PBEsol); by 0.03 eV on average and 0.10 at most with a thicker slab (9 holes, in PBEsol); by 0.01 eV on average and 0.08 at most with a finer k-mesh (15 holes, in PBEsol); by 0.03 eV on average and 0.13 at most with a cutoff of 600 eV and exact projectors (9 holes, in r²SCAN). Between our thin slabs of one compound, the distance of the substrate's own lines from each other varies by up to about 0.4 eV (0.7 in SrTiO₃). A line also depends on its structure: bonds 0.02 Å shorter moved one molecule's Hf 4f by 0.22 eV.", "substrate": {"about": "Its own lines are of a hole on one atom near the clean slab's middle, which is only 4 Å under its outermost atoms, moved by their initial-state shifts to the mean of that element's atoms there.", "binding_energy_eV": {"Ga 2p3/2": {"r²SCAN": 1121.82, "HSE06": 1121.84, "PBEsol": 1121.66}, "As 3d5/2": {"r²SCAN": 45.7, "HSE06": 45.74, "PBEsol": 45.76}}, "electronic_permittivity_in_the_slab's_middle_in_r²SCAN": 12.3}, "lines": [{"line": "As 3d5/2", "atom": "As1", "which_is": "As bonded to 3 Ga", "atoms_like_it_with_itself": 6, "bond_lengths_ang": {"Ga": [2.42, 2.42, 2.47]}, "height_over_the_clean_face's_outermost_heavy_atom_ang": 0.0, "binding_energy_eV": {"r²SCAN": 45.49, "HSE06": 45.52, "PBEsol": 45.57}, "shifts": [{"from": "the substrate's own line", "eV": {"r²SCAN": -0.21, "HSE06": -0.21, "PBEsol": -0.19}, "initial-state_part_in_r²SCAN_eV": -0.33, "final-state_part_in_r²SCAN_eV": 0.12}], "in_r²SCAN": {"bader_charge_without_and_with_the_hole_e": [-0.6, -0.66], "correction_for_the_hole's_images_already_included_eV": 2.01}}, {"line": "Ga 2p3/2", "atom": "Ga2", "which_is": "Ga bonded to 3 As", "atoms_like_it_with_itself": 6, "bond_lengths_ang": {"As": [2.41, 2.42, 2.42]}, "height_over_the_clean_face's_outermost_heavy_atom_ang": -0.7, "binding_energy_eV": {"r²SCAN": 1122.11, "HSE06": 1122.17, "PBEsol": 1121.93}, "shifts": [{"from": "the substrate's own line", "eV": {"r²SCAN": 0.29, "HSE06": 0.34, "PBEsol": 0.27}, "initial-state_part_in_r²SCAN_eV": 0.15, "final-state_part_in_r²SCAN_eV": 0.14}], "in_r²SCAN": {"bader_charge_without_and_with_the_hole_e": [0.65, 0.55], "correction_for_the_hole's_images_already_included_eV": 1.99}}], "agreement_of_the_functionals": {"shifts_whose_sign_they_agree_on": 2, "shifts_whose_sign_they_disagree_on": 0, "their_mean_span": "0.05 eV, or 18% of the shifts' mean size"}, "structure": {"about": "In Å, with z along the outward normal. The atoms with lines are numbered, and the slab's nearest atoms follow.", "cell_ang": [[11.98, 0.0, 0.0], [0.0, 11.295, 0.0], [0.0, 0.0, 19.0]], "atoms": ["As1 0.00 0.00 0.00", "Ga2 -2.00 -1.19 -0.67", "As -2.00 -3.02 -2.23", "Ga 2.00 -1.19 -0.67", "As -3.99 0.00 0.00", "Ga 0.00 1.20 -2.16", "Ga -3.99 1.20 -2.16", "Ga -2.00 -1.59 -4.23"]}, "run_times": ["the ground state of a slab in VASP, in PBEsol and then r²SCAN, with its answer to a field (60 atoms): 542 s on 16 vCPUs (AMD EPYC).", "the ground state of a slab in VASP, in PBEsol and then r²SCAN and then HSE06 (60 atoms): 1,162 s on 16 vCPUs (Intel Xeon).", "a core hole of a slab in VASP, in PBEsol and then r²SCAN, 4 runs (60 atoms): 318 to 405 s each on 16 vCPUs (AMD EPYC).", "a core hole of a slab in VASP, in PBEsol and then r²SCAN and then HSE06, 4 runs (60 atoms): 916 to 1,347 s each on 16 vCPUs (AMD EPYC)."]}